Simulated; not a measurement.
{"formula": "Ba2SrTeO6", "space_group": "R-3", "property": "point defect", "of": {"defect": "Ba on Sr's site"}, "method": {"name": "r²SCAN supercell at one k-point, searched from several starting structures in PBEsol, relaxed in VASP, given its energies by single points in our DFT code, corrected for its size, and set against HSE06's band edges", "program": "VASP 6.6.1 for the supercells' structures, with our DFT code for their energies, our DFT code for the band edges and the permittivity, and pydefect 0.10.1 for the correction", "known_error": "This sort of defect wasn't checked systematically, but donors' levels deeper than 0.1 eV were 0.4 eV from measured ones on average, and anion vacancies' 0.6 eV, and localised holes were up to 0.8 eV too deep; formation energies were 0.5 eV off for Schottky and Frenkel pairs, nearly all in halides, and a like calculation of neutral oxygen vacancies was 0.8 eV off. All those tests but the oxygen vacancies' had VASP's energies for the supercells, and not our DFT code's. The cells weren't relaxed again in our DFT code, which would usually change the energies only slightly."}, "notes": ["Charges from +2 to −2 were calculated, in a supercell of 60 atoms whose images lie 10.4 Å apart. There, at one mean-value k-point, away from Γ, VASP relaxed 17 defect structures with PBEsol, and then, with r²SCAN, the best at each charge that the defect held. A relaxation stops, often at its first step in the second functional, once it is predicted to gain under 4 meV more in the first or 8 meV in the second, and that gain is counted. One that runs out of steps may have up to 50 meV left. The size correction (after Kumagai and Oba) uses a static permittivity of 15.0 to 19.5 by axis.", "An electron that might trap itself beside it wasn't sought. This Ba has its usual valence at a charge of 0, so at −2 the last electrons may be trapped on the host's atoms beside it. Only the nearest neighbours are listed, so longer bonds may be left out. HSE06 often makes so wide a gap too narrow, by a few tenths of an eV or, in the widest, by over 2 eV, so levels may lie further from one edge or both than is given, and one just inside the true gap may be missed. The edges' error also passes into the formation energies of charged states, and of those with a shallow or localised carrier.", "The remaining notes are on the crystal's structure and ground state.", "The gap in r²SCAN is typically 20 to 30% too narrow, by our tests."], "caution": "Some of these results are doubtful; see the notes after them.", "values": {"host_band_gap_eV": 5.28, "stable_charges": [1, 0], "further_charges_may_be_stable": true, "transition_levels": [{"charges": "+1/0", "above_valence_band_eV": 0.81, "below_conduction_band_eV": 4.47, "kind": "hole localised at the defect"}], "formation_energy_with_fermi_level_at_valence_band_top_eV": {"+2": null, "+1": -0.38, "0": 0.43}, "formation_energy_with_fermi_level_in_mid_gap_eV": 0.43, "growth_for_these_energies": {"favours_the_defect": "most", "chemical_potentials_from_elements_at_0_K_eV": {"Ba": -4.42, "Sr": -5.07}, "in_equilibrium_with": ["solid Ba₃TeO₆ (structure by analogy)"]}, "opposite_growth": {"chemical_potentials_from_elements_at_0_K_eV": {"Ba": -4.87, "Sr": -4.85}, "in_equilibrium_with": ["solid Sr₃TeO₆ from the Materials Project"], "adds_to_formation_energy_eV": 0.67}, "unpaired_electrons": {"+1": 1, "0": 0}}, "structure": {"cell": {"a": 6.113, "c": 14.745}, "sites": [["Ba", "6c", 0, 0, 0.2516], ["Sr", "3a", 0, 0, 0], ["Te", "3b", 0, 0, 0.5], ["O", "18f", 0.0399, 0.4721, 0.2422]], "relaxed_in": "r²SCAN", "starting_structure": "a calculated one from the Materials Project"}, "ground_state": {"method": "r²SCAN", "program": "our DFT code", "energy_above_hull_meV_per_atom": 0, "magnetic_order": "none"}, "notes_on_the_results": {"notes": ["Aligned by the mean electrostatic potential, HSE06's valence-band top lies 0.80 eV below r²SCAN's, and its conduction-band bottom 0.24 eV above r²SCAN's, whose gap is 4.24 eV with the supercell's settings. These values leave out spin–orbit coupling, which hardly changes the ground state's gap. Unless it is said below, a deep level stays put while those edges move, so its depth changes by that edge's shift.", "The formation energies and levels are from single points in our DFT code with r²SCAN, at the same k-point, on the structures that VASP relaxed: the perfect cell's and the defect's at charges of +2, 0, −1 and −2, and also as the trapped hole distorts it. The elements' energies are our DFT code's too, as the chemical potentials are. The structures, the spins, the orbitals that decide which states count and the relaxation that follows a capture are VASP's. So are r²SCAN's own gap and band edges above, and the energy by which the perfect crystal traps a carrier, which therefore compares only roughly with the energies here.", "At the level (+1/0) the hole is localised on a pair of O that were 2.69 Å apart. Its energy is taken from the orbital that it empties, in the distorted cell with that orbital filled, since r²SCAN would spread it out, and moves with the valence-band top from r²SCAN to HSE06.", "At a charge of 0, it has 6 O at 2.49 Å, where Sr had 6 O at 2.41 Å. At a charge of −2, it has 6 O at 2.44 to 2.55 Å, where Sr had 6 O at 2.41 Å. At a charge of +1 the defect has the localised hole. It is shared by two O, which close from 2.69 to 2.31 Å and hold 46% and 43% of its orbital.", "At a charge of +2 it or the atoms near it can rearrange, but the best such structure that was found didn't come out stable: it has 6 O at 2.48 to 2.61 Å, where Sr had 6 O at 2.41 Å, and one O atom has moved 1.1 Å off its site, and two O have formed a bond of 1.53 Å.", "The following capture's numbers are only for information, and aren't settled, since the energy of one of its two charges isn't. At a charge of −2 the defect can capture a hole from the valence-band top, which frees 4.06 eV. The atoms then move, by 3.6 amu^½ Å in mass-weighted distance, and give 1.14 eV to phonons, so the emission peaks at 2.92 eV. Of that relaxation, 0.20 eV is the correction for the cell's size, mostly for the ions' polarisation beyond it. The motion and its forces are only those within the cell. By the forces that set off that motion, the phonons' mean energy is 59 meV, and so the Huang–Rhys factor is 19. That makes the band 0.61 eV wide at half its height in the cold, and 0.68 eV at 300 K. The two states' parabolas cross 1.9 eV up, which is the classical barrier to capture without light. Any error in HSE06's gap passes into these energies. This capture is at the level (−1/−2), 4.06 eV above the valence-band top and 1.22 eV below the conduction-band bottom. That isn't among the levels above, since the state at a charge of −1 misses being stable by 0.46 eV where it comes nearest. In that state, with one unpaired electron and 92% of the atoms' spin on one Te and six O, it has 6 O at 2.46 to 2.51 Å, where Sr had 6 O at 2.41 Å.", "At a charge of −2, but for the move of the conduction-band bottom to HSE06's, electrons are bound hardly more deeply than in the perfect crystal, if at all, and may lie on the host. So that charge isn't counted. By this method a hole also traps itself in the perfect crystal, by 0.64 eV, so no more than the rest of its depth binds it to the defect. Whether a charge more negative than 0 is stable isn't known, since that turns on an energy that this method can't give.", "These numbers aren't settled, and are only for information. With the Fermi level at the valence-band top, the formation energy came out at 5.41 eV at a charge of −1 and 9.46 eV at −2. Counted from the valence-band top, the runs put the level (0/−2) at 4.52 eV.", "O₂ is taken as no richer than at 1000 K and 1 bar, and all else is at 0 K. With the Fermi level near enough to the valence-band top its energy is below zero, so it would form until it had pushed the Fermi level back.", "With two or more holes, this defect may have a lower structure than the search found, since the atoms around it can then bond or move in more ways than were tried. So the values that this is likeliest to change aren't given, and the others are for the structures that were found."]}, "run_times": {"this_property": ["Our DFT code, r²SCAN single point, 7 runs: from 6 s (10 atoms, 4×4×4 k-mesh) to 37 s (60 atoms, 1 k-point) on 4 vCPUs, summing to 2.4 min.", "Our DFT code, HSE06 single point with band energies (10 atoms, 3×3×3 k-mesh, bands at 4 k-points): 30 s on 16 vCPUs (AMD EPYC).", "Our DFT code, r²SCAN single point with band energies, 2 runs (10 atoms, 5×5×5 k-mesh): 5 s (bands at 16 k-points) and 7 s (bands at 4 k-points) on 4 vCPUs.", "Our DFT code, r²SCAN DFPT Γ-point phonons, permittivity and Born charges with their ground state (10 atoms, 4×4×4 k-mesh, further k-points of its own for the field's response): 24 s on 16 vCPUs (AMD EPYC).", "pydefect, finite-size charge corrections, 21 runs: 1 to 6 s each on 4 vCPUs, summing to 54 s.", "Its runs, timed or not, include those on the perfect crystal, and any on an element, but not those behind its hull of competing phases."]}}